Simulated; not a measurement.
{"material": "amorphous SiO₂/largely crystalline HfO₂ with an oxide layer of 50% Ga and 50% Po", "family": "dipole layers between amorphous silica and largely crystalline hafnia", "design": {"dopant": "Ga", "codopant": "Po", "share": 50}, "added_cations_1e14_per_cm2": {"Ga": 3.63, "Po": 3.63}, "method": "Learned potentials made this structure. NEP89 quenched the two films, and PET-MAD relaxed them, and then, with every mass set to 25 u, melted the middle of the stack at 5000 K, held it at 3200 K for 4.5 ps, cooled it to 1400 K in 9 ps and then to 100 K, and relaxed it. r²SCAN at 500 eV (PAW, Γ point, dipole correction) then relaxed it for up to 12 steps, towards 0.12 eV/Å. Atoms tagged 0 stayed where the potentials put them, and those tagged 2 moved as one body. The undoped stacks' and crystalline oxides' values were calculated beforehand in the DFT code, with the same PAW files. A threshold shift is the vacuum step of a blank, which is the same stack with a layer of HfO₂, less this stack's.", "check_against_measurements": "This method missed its check: for six elements, differences between mean shifts were 0.32 V off, where 0.25 was allowed and predicting no change gives 0.44. That supports a large change's direction, and not its size. The other quantities are unchecked. No measured shift was compared for Ga. No measured shift was compared for Po.", "limits": "There is no silicon channel, gate metal or fixed charge, and the layer was put at the interface by hand. The potentials have no explicit long-range electrostatics. PET-MAD's energies favour large dipoles more than r²SCAN's do, so it probably exaggerates differences between layers. The slab's free faces can set its gap. The melt's height is fixed by an assumed volume for each oxide, which the added thickness mostly repeats.", "note": "This is one small glass. Its step scatters from glass to glass by 0.6 to 1.2 V, depending on the layer, so only the mean of many is a prediction. A state's shares are as the DFT code divides it among the atoms, and another division would give other shares.", "zero_of_the_shifts": "The blank only adds HfO₂ to HfO₂, which should shift nothing, yet its vacuum step lies 0.26 ± 0.05 V from that of the stack with no layer, for an unknown cause. So the zero of these shifts is unsure by about that much, and those from the blank were mostly more negative than the measured ones.", "threshold_shift_of_all_cells_V": {"mean": -0.516, "standard_error": 0.066, "cells": 127, "mean_from_the_stack_with_no_layer": -0.252}, "r2SCAN": {"vacuum_step_hafnia_less_silica_eV": -0.962, "slab_gap_eV": 3.011, "highest_filled_state_shares": {"O": 0.95, "Si": 0.0, "Hf": 0.04, "Ga": 0.0, "Po": 0.0}, "lowest_empty_state_shares": {"O": 0.45, "Si": 0.01, "Hf": 0.03, "Ga": 0.0, "Po": 0.51}, "threshold_shift_V": -0.39, "largest_force_left_eV_per_angstrom": 0.221, "dopants": {"Ga": {"effective_coordination_number": 4.65, "oxygen_bond_angstrom": 1.913, "share_of_its_oxygens_on_Si": 0.0, "share_of_its_oxygens_on_Hf": 0.81}, "Po": {"effective_coordination_number": 3.9, "oxygen_bond_angstrom": 2.107, "share_of_its_oxygens_on_Si": 0.14, "share_of_its_oxygens_on_Hf": 0.5}}, "Si_O_Si_bridges": 48, "oxygens_on_one_Si": 1, "O_O_bonds": 0}, "structure_from_the_learned_potentials": {"cell_angstrom": [10.5, 10.5, 29.0], "elements": "O O O O Si O O Si O Si O Si O O O O O Si Si O O Si Si Si O Si O O O Si O O O Si Si O O O Si O Si O O Si O Si O O Si O O O O O Si O O O O O O Si O Si Si O O O Si O O Si O O Hf O O O O O Hf O Hf Hf O O O Hf Hf O Hf Hf O O Hf Hf O O O O O O O O O Hf O O Hf Hf O O O O O O O Hf O O O Hf Hf Hf O Hf Hf O O O Hf O O O Hf O O O Hf O Hf O Hf O O O Ga O O Ga Ga Ga Po O Po O O O O O O O O Po O Po", "tags": "1110101011001110101010100111111101010000011100000000000110011100111100011122121222121121222221111111221212212122121121211121112222122112211121221111111111111111111111", "positions_angstrom": [[2.41, 5.975, 11.424], [7.707, 8.072, 9.92], [9.849, 2.244, 12.102], [5.884, 2.443, 5.541], [0.758, 1.66, 11.558], [0.564, 1.267, 5.456], [7.169, 1.842, 12.031], [8.22, 1.629, 8.341], [8.753, 5.863, 9.213], [3.642, 5.398, 10.491], [4.979, 0.571, 7.307], [3.121, 4.092, 7.724], [6.51, 9.844, 11.59], [0.456, 9.411, 9.779], [0.957, 7.934, 11.92], [8.508, 2.124, 5.302], [9.537, 6.482, 11.677], [9.2, 8.319, 5.919], [1.419, 8.332, 9.035], [8.0, 7.351, 5.313], [5.727, 1.032, 9.819], [5.835, 0.018, 8.56], [7.646, 8.646, 11.488], [1.862, 1.843, 8.819], [3.276, 1.653, 5.673], [4.324, 7.843, 9.095], [8.523, 1.949, 9.857], [3.144, 4.976, 9.047], [0.287, 4.797, 10.66], [0.76, 6.411, 11.1], [8.193, 4.141, 11.204], [0.893, 6.908, 9.544], [7.012, 6.582, 7.59], [9.219, 5.243, 10.627], [3.934, 6.487, 6.211], [2.955, 8.581, 9.531], [9.583, 1.3, 7.538], [5.411, 6.386, 5.517], [4.66, 1.943, 6.491], [0.157, 7.94, 5.269], [6.974, 6.236, 5.988], [9.112, 9.318, 11.752], [3.209, 1.969, 9.755], [8.448, 2.551, 11.348], [1.915, 0.639, 7.727], [9.534, 1.0, 5.935], [1.792, 3.168, 7.856], [2.84, 7.321, 5.352], [8.152, 7.243, 8.55], [7.395, 0.229, 8.153], [2.162, 9.77, 5.466], [4.149, 7.168, 7.653], [7.429, 4.682, 5.67], [3.195, 5.057, 6.436], [1.643, 8.293, 5.849], [4.6, 1.458, 12.007], [4.658, 6.66, 10.212], [9.048, 9.944, 5.668], [7.467, 2.858, 7.583], [5.392, 9.738, 14.425], [4.129, 4.029, 11.264], [6.018, 0.876, 11.404], [4.41, 3.12, 7.58], [1.981, 0.748, 6.082], [3.541, 2.467, 11.272], [0.706, 1.719, 9.929], [5.434, 9.008, 8.93], [0.874, 0.108, 12.064], [7.337, 3.072, 5.975], [9.196, 7.953, 7.522], [1.437, 8.235, 7.446], [0.199, 9.279, 11.396], [7.559, 8.692, 19.938], [5.073, 3.8, 17.695], [2.266, 0.511, 23.303], [0.513, 6.91, 23.727], [5.785, 5.553, 15.201], [2.269, 9.758, 21.718], [7.535, 0.759, 20.015], [5.766, 9.765, 21.715], [9.265, 0.512, 23.301], [5.766, 7.238, 21.916], [9.202, 10.164, 19.641], [5.766, 0.515, 23.299], [6.051, 6.349, 18.373], [9.036, 6.552, 18.757], [5.766, 1.988, 21.909], [5.611, 4.686, 19.534], [7.517, 8.352, 22.199], [7.516, 4.469, 23.672], [5.765, 5.764, 23.304], [0.517, 3.097, 22.201], [4.017, 4.468, 23.675], [0.759, 3.275, 20.044], [0.353, 7.593, 18.359], [9.305, 4.966, 17.582], [9.363, 8.965, 17.928], [0.954, 5.668, 18.676], [0.173, 3.542, 17.04], [7.251, 3.527, 19.928], [0.516, 4.467, 23.672], [9.266, 7.233, 21.906], [0.516, 8.485, 20.075], [7.519, 6.912, 23.726], [7.296, 8.436, 15.92], [7.517, 3.102, 22.198], [2.266, 7.23, 21.913], [2.199, 0.858, 17.99], [4.015, 8.35, 22.203], [4.201, 7.483, 18.326], [7.516, 9.719, 23.674], [0.514, 9.717, 23.669], [4.065, 3.317, 20.031], [2.266, 1.98, 21.911], [6.092, 1.296, 18.048], [1.935, 7.366, 14.756], [4.014, 6.91, 23.731], [2.382, 4.644, 19.668], [9.267, 1.983, 21.911], [2.445, 3.393, 18.015], [9.249, 1.39, 18.298], [0.663, 2.094, 18.463], [4.015, 3.101, 22.2], [7.548, 7.741, 17.821], [2.907, 4.367, 15.383], [2.324, 9.958, 19.568], [2.265, 5.761, 23.304], [5.765, 4.516, 21.717], [4.015, 1.66, 23.727], [4.017, 9.719, 23.676], [3.995, 1.974, 18.092], [7.515, 1.662, 23.724], [9.263, 9.761, 21.716], [4.234, 7.685, 13.564], [5.89, 10.128, 19.669], [9.267, 4.51, 21.715], [0.516, 1.658, 23.73], [7.828, 3.64, 17.256], [6.159, 7.709, 14.517], [4.024, 8.638, 20.049], [9.266, 5.763, 23.298], [8.17, 6.088, 16.358], [0.517, 8.347, 22.198], [2.268, 4.509, 21.72], [5.774, 8.922, 18.093], [4.439, 7.916, 16.163], [1.666, 4.769, 16.78], [0.218, 6.035, 16.32], [2.11, 2.431, 12.071], [7.624, 2.247, 18.649], [7.215, 4.244, 15.513], [4.475, 4.934, 16.362], [6.2, 0.791, 15.804], [0.786, 5.24, 13.55], [9.674, 6.234, 14.395], [0.566, 0.498, 19.866], [6.266, 2.685, 15.055], [3.941, 5.953, 19.82], [4.255, 0.988, 16.274], [8.661, 4.498, 14.343], [2.248, 8.472, 18.097], [7.214, 7.714, 12.788], [4.072, 0.631, 19.627], [3.349, 9.006, 14.881], [3.219, 5.907, 17.343], [2.765, 5.805, 13.745]]}, "structure_after_r2SCAN": {"cell_angstrom": [10.5, 10.5, 29.0], "elements": "O O O O Si O O Si O Si O Si O O O O O Si Si O O Si Si Si O Si O O O Si O O O Si Si O O O Si O Si O O Si O Si O O Si O O O O O Si O O O O O O Si O Si Si O O O Si O O Si O O Hf O O O O O Hf O Hf Hf O O O Hf Hf O Hf Hf O O Hf Hf O O O O O O O O O Hf O O Hf Hf O O O O O O O Hf O O O Hf Hf Hf O Hf Hf O O O Hf O O O Hf O O O Hf O Hf O Hf O O O Ga O O Ga Ga Ga Po O Po O O O O O O O O Po O Po", "tags": "1110101011001110101010100111111101010000011100000000000110011100111100011122121222121121222221111111221212212122121121211121112222122112211121221111111111111111111111", "positions_angstrom": [[2.444, 5.933, 11.401], [7.751, 8.14, 9.87], [9.826, 2.27, 12.096], [5.884, 2.443, 5.541], [0.756, 1.747, 11.536], [0.564, 1.267, 5.456], [7.131, 1.931, 12.024], [8.22, 1.629, 8.341], [8.738, 5.875, 9.233], [3.673, 5.374, 10.482], [4.979, 0.571, 7.307], [3.121, 4.092, 7.724], [6.616, 9.932, 11.523], [0.549, 9.454, 9.717], [1.114, 8.035, 11.857], [8.508, 2.124, 5.302], [9.626, 6.626, 11.593], [9.2, 8.319, 5.919], [1.471, 8.312, 9.024], [8.0, 7.351, 5.313], [5.7, 1.047, 9.811], [5.835, 0.018, 8.56], [7.773, 8.772, 11.385], [1.862, 1.843, 8.819], [3.276, 1.653, 5.673], [4.36, 7.826, 9.094], [8.495, 1.987, 9.858], [3.147, 4.98, 9.041], [0.273, 4.8, 10.716], [0.813, 6.381, 11.107], [8.195, 4.21, 11.236], [0.929, 6.905, 9.552], [7.012, 6.582, 7.59], [9.224, 5.312, 10.664], [3.934, 6.487, 6.211], [2.996, 8.561, 9.546], [9.583, 1.3, 7.538], [5.411, 6.386, 5.517], [4.66, 1.943, 6.491], [0.157, 7.94, 5.269], [6.974, 6.236, 5.988], [9.238, 9.442, 11.646], [3.192, 1.95, 9.764], [8.426, 2.617, 11.337], [1.915, 0.639, 7.727], [9.534, 1.0, 5.935], [1.792, 3.168, 7.856], [2.84, 7.321, 5.352], [8.152, 7.243, 8.55], [7.395, 0.229, 8.153], [2.162, 9.77, 5.466], [4.149, 7.168, 7.653], [7.429, 4.682, 5.67], [3.195, 5.057, 6.436], [1.643, 8.293, 5.849], [4.563, 1.453, 12.004], [4.695, 6.645, 10.215], [9.048, 9.944, 5.668], [7.467, 2.858, 7.583], [5.798, 10.657, 14.228], [4.196, 4.005, 11.208], [6.008, 0.927, 11.399], [4.41, 3.12, 7.58], [1.981, 0.748, 6.082], [3.534, 2.494, 11.26], [0.682, 1.774, 9.912], [5.458, 9.001, 8.929], [0.969, 0.197, 12.027], [7.337, 3.072, 5.975], [9.196, 7.953, 7.522], [1.437, 8.235, 7.446], [0.325, 9.384, 11.324], [7.986, 9.637, 19.534], [5.48, 4.738, 17.298], [2.73, 1.464, 22.91], [0.978, 7.863, 23.335], [6.096, 6.468, 14.99], [2.734, 10.711, 21.326], [7.996, 1.68, 19.655], [6.231, 10.718, 21.323], [9.729, 1.466, 22.908], [6.231, 8.192, 21.524], [9.669, 11.068, 19.256], [6.23, 1.468, 22.907], [6.476, 7.282, 18.041], [9.421, 7.53, 18.471], [6.23, 2.942, 21.517], [6.064, 5.611, 19.176], [7.981, 9.305, 21.806], [7.981, 5.423, 23.28], [6.23, 6.718, 22.911], [0.982, 4.051, 21.808], [4.482, 5.422, 23.283], [1.229, 4.196, 19.651], [0.776, 8.498, 17.937], [9.65, 5.83, 17.468], [9.791, 9.876, 17.523], [1.281, 6.594, 18.458], [0.515, 4.515, 16.73], [7.77, 4.504, 19.533], [0.98, 5.421, 23.28], [9.731, 8.187, 21.514], [0.941, 9.455, 19.664], [7.984, 7.865, 23.333], [7.696, 9.169, 15.53], [7.981, 4.055, 21.806], [2.73, 8.184, 21.52], [2.63, 1.769, 17.605], [4.479, 9.303, 21.81], [4.62, 8.4, 18.03], [7.981, 10.673, 23.281], [0.979, 10.67, 23.277], [4.519, 4.25, 19.619], [2.73, 2.934, 21.519], [6.496, 2.222, 17.729], [2.112, 8.63, 14.602], [4.478, 7.864, 23.338], [2.83, 5.599, 19.258], [9.732, 2.937, 21.519], [2.836, 4.308, 17.59], [9.692, 2.276, 17.907], [1.095, 3.005, 18.089], [4.48, 4.054, 21.808], [7.961, 8.666, 17.499], [3.195, 5.552, 14.992], [2.737, 10.885, 19.197], [2.73, 6.714, 22.912], [6.23, 5.47, 21.325], [4.48, 2.614, 23.334], [4.482, 10.672, 23.284], [4.404, 2.909, 17.754], [7.979, 2.615, 23.332], [9.728, 10.714, 21.323], [4.448, 8.789, 13.285], [6.317, 11.078, 19.289], [9.731, 5.464, 21.322], [0.98, 2.612, 23.338], [8.22, 4.473, 16.952], [6.339, 8.501, 14.322], [4.481, 9.59, 19.673], [9.73, 6.717, 22.906], [8.528, 6.866, 16.14], [0.981, 9.3, 21.806], [2.733, 5.463, 21.327], [6.192, 9.864, 17.699], [4.717, 8.773, 15.858], [1.949, 5.733, 16.435], [0.514, 7.036, 16.133], [2.103, 2.517, 12.058], [8.065, 3.123, 18.322], [7.479, 5.079, 15.312], [4.726, 5.878, 16.061], [6.618, 1.711, 15.494], [0.96, 6.084, 13.558], [9.752, 7.055, 14.246], [1.008, 1.457, 19.496], [6.589, 3.546, 14.712], [4.42, 6.883, 19.513], [4.675, 1.894, 15.947], [8.875, 5.3, 14.104], [2.686, 9.397, 17.741], [7.42, 7.89, 12.713], [4.487, 1.565, 19.274], [3.717, 10.094, 14.696], [3.517, 6.781, 17.173], [2.78, 7.074, 13.492]]}, "run_times": ["melt and quench of 2 cells with the learned potential PET-MAD, 64 runs (166 atoms): 2,006 to 6,921 s each on 4 vCPUs (AMD EPYC, Intel Xeon).", "r²SCAN relaxation, 128 runs (166 atoms): 451 to 1,874 s each on 16 vCPUs (AMD EPYC, Intel Xeon).", "HSE06 single point, 4 runs (166 atoms): 658 to 1,834 s each on 16 vCPUs (AMD EPYC, Intel Xeon)."]}